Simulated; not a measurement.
{"formula": "Bi2AsS2", "space_group": "C2/m", "property": "refractive index and optical absorption", "method": {"name": "r²SCAN+rVV10 by independent particles, moved to HSE06's gap, without excitons, local fields, phonons or spin–orbit coupling", "program": "dft", "known_error": "In our test on PbTe, whose gap spin–orbit coupling nearly closes, this method falsely made it a solar cell of 28% efficiency."}, "notes": ["Local fields would lower the index and the absorption most for light polarised perpendicular to its layers. In our tests on four layered semiconductors, that index less the one within the layers was 0.2 to 0.6 too high, so a large birefringence may be half the real one, and a small one many times too small or of the wrong sign. If p, d or f levels of Bi form a band edge, spin–orbit coupling mixes them, which can brighten a weak or forbidden transition, though not one that parity forbids, and can shrink the spread between polarisations.", "The onsets share the error of HSE06's gap. In our tests on 56 compounds of Tl, Pb or Bi, HSE06 without spin–orbit coupling missed the measured gap by 0.5 eV on average, and was usually too wide.", "Coordinates of k are in the reciprocal axes of the conventional cell.", "The remaining notes are on the crystal's structure and ground state.", "Without spin–orbit coupling, the gap in r²SCAN+rVV10 of a compound of Pb, Bi or Po can be far wider than the real one, as it is in PbTe and Bi₂Te₃.", "With spin–orbit coupling a gap in r²SCAN+rVV10 is usually too narrow, so it needn't be nearer the real one than the gap without."], "caution": "Some of these results are doubtful; see the notes after them.", "structure": {"cell": {"a": 10.841, "b": 4.057, "c": 12.698, "beta": 112.95}, "sites": [["Bi", "4i", 0.087, 0, 0.3975], ["Bi", "4i", 0.2736, 0, 0.8331], ["As", "4i", 0.1152, 0, 0.0088], ["S", "4i", 0.3317, 0, 0.4211], ["S", "4i", 0.4736, 0, 0.7634]], "relaxed_in": "r²SCAN+rVV10", "starting_structure": "a calculated one, made by putting other elements into a structure from the Materials Project or the Crystallography Open Database and relaxing it with the learned potential PET-OMat"}, "values": {"refractive_index_at_long_wavelengths": 3.9, "electronic_permittivity": 15.2, "refractive_index_at_589_nm": 4.35, "refractive_index_at_589_nm_by_polarisation": {"at 6° from a": 4.03, "nearly perpendicular to the ab plane": 4.24, "along b": 4.76}, "birefringence_at_long_wavelengths": 0.118, "birefringence_at_589_nm": 0.73, "abbe_number": null, "onset_of_direct_absorption_at_1_per_μm_eV": 0.85, "onset_above_band_gap_eV": 0.17, "onset_of_direct_absorption_at_10_per_μm_eV": 1.58, "direct_absorption_at_589_nm_per_μm": 16, "efficiency_of_an_ideal_solar_cell_0.5_μm_thick_by_direct_absorption_percent": 19.3}, "ground_state": {"method": "r²SCAN+rVV10", "program": "dft", "energy_above_hull_meV_per_atom": 15, "magnetic_order": "none"}, "notes_on_the_results": {"notes": ["Spin–orbit coupling takes much of HSE06's gap, so this spectrum, which lacks it, may be far from the real one.", "Every transition is moved up by 0.17 eV, which makes the least direct gap 0.68 eV, as in HSE06. That is also its band gap.", "The transition across r²SCAN+rVV10's least direct gap, at the zone-boundary point k = (1, 0, 0), is forbidden or nearly so: its Kane energy 2|p|²/m is under 0.01 eV. The first transition at that point whose mean Kane energy is 1 eV or more lies 0.35 eV higher.", "Some polarisation reaches 1 per μm at 0.82 eV, and at 1.19 eV all of them do, a spread of 0.37 eV. The first polarisation lies at 8° from a and the last along b, 90° apart.", "Up to 8 eV, the mean ε₂, smoothed, has a peak of 25 at 3.4 eV.", "Light of 589 nm lies above the direct gap, so the index there is the real part of a complex one, which we haven't tested and which can change fast with the wavelength. The mean index rises by 0.4611 from 656 to 486 nm, for an Abbe number of 7.3, which doesn't count, since the crystal absorbs at or near those wavelengths.", "Sunlight (AM1.5G) offers 61.1 mA/cm² above the band gap of 0.68 eV, of which a film 500 nm thick on a mirror, with no reflection at its front, absorbs 52.7. With only the radiative loss of a perfect absorber with that gap, a film's efficiency would be 19.3%.", "Spin–orbit coupling, which is left out, narrows the least direct gap by 0.56 eV, and may move the onsets by as much. A solar cell's efficiency could be far from this one.", "Spin–orbit coupling may invert these bands, which would make this spectrum's edge false."]}, "run_times": {"this_property": ["HSE06 single point with band energies (10 atoms, 100 k-points, bands at 5 k-points): 3.0 min on 16 vCPUs (AMD EPYC).", "r²SCAN+rVV10 single point with independent-particle optics, 2 runs (10 atoms, 144 k-points): 63 s (1 k-point for the optics, 16 empty bands) and 42 min (47 empty bands) on 4 vCPUs (Intel Xeon).", "Together these used 3.7 vCPU-hours."]}}